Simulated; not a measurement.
{"formula": "RbSeH·H2O", "space_group": "Cmc2_1", "property": "effective masses", "method": {"name": "r²SCAN+rVV10 without spin–orbit coupling or phonons, as the bare bands' conductivity masses, averaged over each edge's carriers at 300 K", "program": "The DFT code and BoltzTraP2 26.3.1", "known_error": "In our tests against HSE06 with spin–orbit coupling, r²SCAN's mean masses were 8% off for the electrons of 12 semiconductors and 13% off for the holes of nine, which were mostly too light."}, "notes": ["A carrier's mass is the harmonic mean over directions.", "The distance to the next band is the least at one k-point, among the states within 0.1 eV of the edge.", "The remaining notes are on the crystal's structure and ground state.", "The gap in r²SCAN+rVV10 is typically 20 to 30% too narrow, by our tests."], "values": {"electron_mass_mₑ": 0.38, "electron_masses_by_direction_mₑ": {"along a": 0.36, "along b": 0.39, "along c": 0.41}, "electron_density_of_states_mass_mₑ": 0.38, "effective_density_of_conduction_states_at_300_K_per_cm3": 5.9e+18, "conduction_bottom_at": "Γ", "distance_to_the_next_conduction_band_eV": 1.66, "hole_mass_mₑ": 2.4, "hole_masses_by_direction_mₑ": {"along a": 1.3, "along c": 2.5, "along b": 12}, "hole_density_of_states_mass_mₑ": 2.8, "effective_density_of_valence_states_at_300_K_per_cm3": 1.2e+20, "valence_top_at": "Γ", "distance_to_the_next_valence_band_eV": 0.32}, "structure": {"cell": {"a": 4.932, "b": 12.561, "c": 6.688}, "sites": [["Rb", "4a", 0, 0.1428, 0], ["O", "4a", 0, 0.2127, 0.4347], ["H", "4a", 0, 0.3959, 0.2682], ["H", "8b", 0.155, 0.1665, 0.471], ["Se", "4a", 0, 0.4403, 0.0651]], "relaxed_in": "r²SCAN+rVV10", "starting_structure": "a calculated one, made by putting other elements into a structure from the Materials Project or the Crystallography Open Database and relaxing it with the learned potential PET-OMat"}, "ground_state": {"method": "r²SCAN+rVV10", "program": "dft", "energy_above_hull_meV_per_atom": 25, "magnetic_order": "none"}, "run_times": {"this_property": ["r²SCAN+rVV10 single point with band energies, 5 runs (12 atoms, 48 k-points): from 5 s (bands at 56 k-points) to 21 s (bands at 320 k-points) on 16 vCPUs (Intel Xeon), summing to 63 s.", "r²SCAN+rVV10 single point with band energies (12 atoms, 48 k-points, bands at 31 k-points): 14 s on 4 vCPUs (Intel Xeon).", "BoltzTraP2, band interpolation and Boltzmann transport (12 atoms, 5 bands, 385 irreducible k-points): 20 s on 4 vCPUs (AMD EPYC).", "Together these used 19 vCPU-minutes."]}}